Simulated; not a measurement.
{"formula": "PaHBr2", "space_group": "R3m", "property": "Bader charges", "method": {"name": "r²SCAN+rVV10, with Bader's analysis of the density", "program": "our DFT code", "known_error": "In our tests on over 100 crystals, our DFT code's and VASP's mean charges of an element differed by 0.01 e in the median, and by about 0.3 e at most, in perchlorates, where our DFT code's match a calculation with all the electrons."}, "notes": ["A Bader charge is not an oxidation state: in a salt it's usually smaller, and in an alloy it also counts how the atoms share the space.", "Our own script averages the atoms' charges, and gives any maximum of the density on a bond between two like atoms of a non-metal or metalloid to those atoms.", "Electrons between the atoms, as in an electride, count as an atom's unless the density has a maximum there.", "The values leave out spin–orbit coupling.", "The remaining notes are on the crystal's structure and ground state.", "Few compounds of Pa have been made, so a missing competing phase is likelier than usual.", "A partly filled 5f shell has several states in r²SCAN, and a calculation can end in one that is up to 0.1 eV per atom above the lowest, with another gap and another ranking of the magnetic orders. In our tests, r²SCAN's volumes for metals with moments on uranium, plutonium or americium ran from 6% too small to 15% too large.", "The ground state's moments on protactinium are the spins alone, without the orbital moments that spin–orbit coupling brings. The real moments on protactinium, and their order, may be quite different, and in many such metals they vanish.", "DFT can miss strong correlation in the 5f bands of protactinium, so the real states at the Fermi level may be quite different.", "Without a U, r²SCAN+rVV10 can turn an insulating oxide or halide with moments into a metal.", "r²SCAN+rVV10 can give a metal moments that are too large, or that the real one lacks, and can choose the wrong order."], "caution": "The crystal's structure or ground state is in some doubt; see the notes after the results.", "structure": {"cell": {"a": 3.852, "c": 21.693}, "sites": [["Pa", "3a", 0, 0, 0], ["H", "3a", 0, 0, 0.3333], ["Br", "3a", 0, 0, 0.5724], ["Br", "3a", 0, 0, 0.7609]], "relaxed_in": "r²SCAN+rVV10", "starting_structure": "a calculated one from the Alexandria database"}, "values": {"mean_charges_e": {"Pa": 1.92, "H": -0.62, "Br": -0.65}, "mean_basin_volumes_Å3": {"Pa": 20.4, "H": 6.7, "Br": 32.9}}, "ground_state": {"method": "r²SCAN+rVV10", "program": "our DFT code", "energy_above_hull_meV_per_atom": 0, "magnetic_order": "ferromagnetic", "kind_of_order_is_decided_in_this_method": false}, "notes_on_the_results": {"notes": ["The remaining notes are on the crystal's structure and ground state.", "The crystal's relaxation began in space group Cm with 4 atoms in the primitive cell, and ended within 0.03 Å of the higher symmetry of space group R3m.", "The magnetic order is undecided, since the lowest states are too close to rank with confidence."]}, "run_times": {"this_property": ["Our DFT code, r²SCAN+rVV10 single point with Bader charges (4 atoms, 2,312 k-points, spin-polarised): 2.5 min on 16 vCPUs (Intel Xeon)."]}}